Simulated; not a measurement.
{"formula": "TiSi2", "space_group": "Fddd", "property": "the elastic constants, and the bulk, shear and Young's moduli, in HSE06+D3", "method": {"name": "small strains in HSE06, starting from the crystal as relaxed in HSE06+D3", "program": "dft", "run_in": "HSE06+D3", "as_run": ["There are no elastic constants in HSE06+D3. No k-mesh that a hybrid can take was found to suit all the strained cells."], "in_general": "The crystal is relaxed in HSE06, with D3 dispersion if its ground state is in HSE06+D3 or has layers, chains or molecules, and strained slightly along each independent direction, in its magnetic order. Each cell's atoms are relaxed on a coarse k-mesh, and r²SCAN's change of stress on a fine one corrects for that, except in magnetic, correlated or nearly gapless insulators. The moduli are Hill's means at 0 K. The DFT code relaxes the crystal and each strained cell's atoms, and gives the stresses. Our own scripts combine them and fit the constants."}, "structure": {"origin_choice": 2, "cell": {"a": 4.691, "b": 8.057, "c": 8.363}, "sites": [["Ti", "8a", 0.125, 0.125, 0.125], ["Si", "16f", 0.125, 0.4607, 0.125]], "relaxed_in": "HSE06+D3", "starting_structure": "a measured one from the Crystallography Open Database"}, "values": {"bulk_modulus_in_HSE06+D3_in_GPa": null, "shear_modulus_in_HSE06+D3_in_GPa": null, "Young's_modulus_in_HSE06+D3_in_GPa": null}, "notes_on_the_results": {"notes": ["There are no elastic constants in HSE06+D3. No k-mesh that a hybrid can take was found to suit all the strained cells."]}, "run_times": {"this_calculation": ["r²SCAN+rVV10 relaxation in a fixed cell for the elastic constants, 7 runs (6 atoms, 15×15×15 k-mesh): from 13 s (3 steps) to 57 s (5 steps) on 16 vCPUs, summing to 4.1 min."]}}